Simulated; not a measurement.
{"formula": "Ti3TaGa2N2", "space_group": "P3m1", "property": "electric field gradients and quadrupole couplings", "method": {"name": "r²SCAN", "program": "dft", "known_error": "In our tests on 74 crystals, 83 quadrupole couplings of various elements lay typically 10% from the measured ones, and within 25% four times in five, though small ones can be far off."}, "notes": ["The gradients are for atoms at rest. Vzz is the tensor's principal value of largest size. A coupling is the size of eQVzz/h, for the isotope's tabulated quadrupole moment Q (Stone, IAEA, INDC(NDS)-0833, 2021). A site's number counts its element's sites in the structure's order.", "Spin–orbit coupling is left out, which can move the gradients at and beside Ta. In our tests it moved some heavy elements' by next to nothing, and Bi's in Bi₂Se₃ by over half."], "structure": {"cell": {"a": 3.001, "c": 13.434}, "sites": [["Ti", "1a", 0, 0, 0], ["Ti", "1a", 0, 0, 0.3214], ["Ti", "1b", "1/3", "2/3", 0.4934], ["Ta", "1b", "1/3", "2/3", 0.8182], ["Ga", "1a", 0, 0, 0.6533], ["Ga", "1b", "1/3", "2/3", 0.1604], ["N", "1c", "2/3", "1/3", 0.407], ["N", "1c", "2/3", "1/3", 0.9164]], "relaxed_in": "r²SCAN", "starting_structure": "a calculated one, made by putting other elements into a structure from the Materials Project or the Crystallography Open Database and relaxing it with the learned potential PET-OMat"}, "values": {"sites": {"Ti1": {"Vzz_1e21_V_per_m2": 0.91, "asymmetry": 0.0, "isotope": "49Ti", "quadrupole_coupling_size_MHz": 5.41, "highest_NQR_line_MHz": 1.16}, "Ti2": {"Vzz_1e21_V_per_m2": 0.81, "asymmetry": 0.0, "isotope": "49Ti", "quadrupole_coupling_size_MHz": 4.83, "highest_NQR_line_MHz": 1.04}, "Ti3": {"Vzz_1e21_V_per_m2": 1.03, "asymmetry": 0.0, "isotope": "49Ti", "quadrupole_coupling_size_MHz": 6.14, "highest_NQR_line_MHz": 1.32}, "Ta": {"Vzz_1e21_V_per_m2": 8.41, "asymmetry": 0.0, "isotope": "181Ta", "quadrupole_coupling_size_MHz": 645, "highest_NQR_line_MHz": 138}, "Ga1": {"Vzz_1e21_V_per_m2": -13.7, "asymmetry": 0.0, "Vzz_axis": "along c", "isotope": "69Ga", "quadrupole_coupling_size_MHz": 56.7, "highest_NQR_line_MHz": 28.3}, "Ga2": {"Vzz_1e21_V_per_m2": -14.4, "asymmetry": 0.0, "Vzz_axis": "along c", "isotope": "69Ga", "quadrupole_coupling_size_MHz": 59.4, "highest_NQR_line_MHz": 29.7}, "N1": {"Vzz_1e21_V_per_m2": 0.17, "asymmetry": 0.0, "isotope": "14N", "quadrupole_coupling_size_MHz": 0.085, "highest_NQR_line_MHz": 0.063}, "N2": {"Vzz_1e21_V_per_m2": 0.18, "asymmetry": 0.0, "isotope": "14N", "quadrupole_coupling_size_MHz": 0.09, "highest_NQR_line_MHz": 0.067}}}, "ground_state": {"method": "r²SCAN", "program": "dft", "energy_above_hull_meV_per_atom": 59, "magnetic_order": "none"}, "notes_on_the_results": {"notes": ["By Löwdin's projections, Ga1's p orbital along the axis of Vzz holds 1.05 electrons, and the two across it 0.66 each on average; Ga2's p orbital along the axis of Vzz holds 1.08 electrons, and the two across it 0.67 each on average. These counts move charge from anions to cations, so they compare only between sites with like neighbours, and to about 0.03 electron. In our tests such counts followed large changes of a gradient, but not always those of about 10%.", "At Ti1, Ti2, Ti3, Ta, N1 and N2, a coarser mesh of k-points may change the gradient by up to a quarter, or by 0.04 × 10²¹ V/m² where it is small."]}, "run_times": {"this_property": ["r²SCAN single point with electric field gradients (8 atoms, 4,374 k-points): 25 s on 16 vCPUs (AMD EPYC).", "r²SCAN single point with electric field gradients (8 atoms, 1,764 k-points): 61 s on 4 vCPUs (AMD EPYC).", "r²SCAN single point (8 atoms, 972 k-points): 23 s on 4 vCPUs (AMD EPYC).", "Together these used 12 vCPU-minutes."]}}